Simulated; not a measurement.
{"formula": "VO2", "space_group": "P2_1/c", "property": "quasiparticle band gap", "method": {"name": "G₀W₀ from r²SCAN, without phonons or spin–orbit coupling", "program": "VASP 6.6.1", "known_error": "In our tests on 16 magnetic insulators of 3d metals, G₀W₀ from r²SCAN missed the measured gap, mostly an optical one, by 0.35 eV on average and by 1.1 at worst, and was usually too narrow, but in one more, which r²SCAN leaves nearly without a gap, it was 2.3 eV too narrow."}, "notes": ["The remaining notes are on the crystal's structure and ground state.", "r²SCAN+U can choose the wrong magnetic order, or give one to a crystal that really has none.", "A U can give moments to a compound with one d electron that really has none, as it does the metal SrVO₃, and VO₂, whose ions really pair."], "caution": "The crystal's structure or ground state is in some doubt; see the notes after the results.", "structure": {"cell": {"a": 5.362, "b": 4.458, "c": 5.351, "beta": 111.95}, "sites": [["V", "4e", 0.2482, 0.01, 0.2363], ["O", "4e", 0.1021, 0.7019, 0.4053], ["O", "4e", 0.4018, 0.2006, 0.6085]], "relaxed_in": "r²SCAN+U (U = 1 eV on V)", "starting_structure": "a measured one from the Crystallography Open Database"}, "values": {"band_gap_eV": null}, "measured": ["The measured band gap is about 0.6 eV, at an unstated temperature, taken here to be of the form with space group P2_1/c (quoted by Huffman et al., arXiv:1307.6022, 2013).", "A measured gap includes the effects of vibrations and of spin–orbit coupling, which usually narrow it, and an optical one is lower again by the exciton's binding. Where the gap is indirect, a value that isn't said to be direct or indirect may be the lowest direct gap."], "ground_state": {"method": "r²SCAN+U", "program": "our DFT code", "energy_above_hull_meV_per_atom": 0, "band_gap_eV": 0.51, "magnetic_order": "ferromagnetic", "kind_of_order_is_decided_in_this_method": false}, "notes_on_the_results": {"notes": ["G₀W₀ gives no result, since VASP's run in r²SCAN ended with no gap, and so would screen the crystal as a metal.", "The remaining notes are on the crystal's structure and ground state.", "The magnetic order is undecided, since the lowest states are too close to rank with confidence.", "The gap depends on the order: in r²SCAN+U and on the same k-points, another state, with opposed spins and no net moment, has a gap that is 0.41 eV wider."]}, "run_times": {"this_property": ["VASP, ground state for G₀W₀, unfinished (12 atoms, 6 k-points): 64 s on 16 vCPUs (AMD EPYC)."]}}